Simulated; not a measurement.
{"formula": "BaCaAuSi3", "space_group": "Fmmm", "property": "plasma frequency and Fermi velocity", "method": {"name": "r²SCAN", "program": "The DFT code and BoltzTraP2 26.3.1", "known_error": "In our tests on 28 metals, its plasma frequencies missed the measured ones by 13% in the median and were mostly too high, most of all in the magnets Fe and FeSn, at 1.7 and 2.6 times the measured."}, "notes": ["BoltzTraP2 interpolated the bands from 861 irreducible k-points. The sums over the Fermi surface are at 300 K, without spin–orbit coupling. The plasma frequency is Drude's, unscreened. All electrons are taken to have one mean free path λ, which isn't calculated. Correlations that make electrons heavier are left out."], "values": {"plasma_frequency_eV": 1.73, "rms_fermi_velocity_1e5_m_per_s": 4.48, "resistivity_times_mean_free_path_1e-16_ohm_m2": 76.1, "lowest_plasma_frequency_eV": 1.38, "highest_plasma_frequency_eV": 1.88, "resistivity_times_mean_free_path_along_best_axis_1e-16_ohm_m2": 61.6, "resistivity_times_mean_free_path_along_worst_axis_1e-16_ohm_m2": 127}, "structure": {"cell": {"a": 8.384, "b": 9.505, "c": 14.447}, "sites": [["Ba", "8h", 0, 0.2487, 0], ["Ca", "8f", 0.25, 0.25, 0.25], ["Au", "8i", 0, 0, 0.33], ["Si", "8i", 0, 0, 0.1645], ["Si", "16n", 0.2461, 0, 0.084]], "relaxed_in": "r²SCAN", "starting_structure": "a calculated one from the Open Quantum Materials Database"}, "ground_state": {"method": "r²SCAN", "program": "dft", "energy_above_hull_meV_per_atom": 33, "magnetic_order": "none"}, "notes_on_the_results": {"notes": ["The plasma frequency is 1.88 eV along c, 1.87 along a and 1.38 along b, with a root mean square of 1.73. On their own k-mesh, these sums have 0.14 states per eV and atom at the Fermi level.", "The resistivity times λ is 61.6 × 10⁻¹⁶ Ω m² along c, 65.4 along a and 127 along b, with a harmonic mean of 76.1."]}, "run_times": {"this_property": ["r²SCAN single point with band energies, 7 runs (12 atoms, 144 k-points): from 10 s (bands at 58 k-points) to 31 s (bands at 861 k-points) on 16 vCPUs (AMD EPYC), summing to 2.0 min.", "BoltzTraP2, band interpolation and Boltzmann transport, 4 runs (12 atoms, 5 bands): from 2 s (58 irreducible k-points) to 8 s (861 irreducible k-points) on 4 vCPUs (Intel Xeon), summing to 16 s.", "Together these used 33 vCPU-minutes."]}}